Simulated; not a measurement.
{"formula": "CaYCuZn", "space_group": "P4mm", "property": "orbital make-up of the electronic states", "method": {"name": "r²SCAN, with Löwdin's projections of the states", "program": "our DFT code", "known_error": "In our tests on 61 crystals, our DFT code and VASP agreed within 0.05 eV on a centre and 1 point on a share nine times in ten, but another choice of orbitals often changes a share by 10 to 60% of itself, and typically moves a centre by 0.1 eV, or by 0.3 for an early metal's d and 0.7 for a metal's p."}, "notes": ["Our DFT code projects the states on free atoms' orbitals, made orthogonal by Löwdin's method, and our own script averages over energy, so counts and shares are approximate.", "A shell's centre is the mean energy of the middle 80% of its filled states, over all its element's atoms, and its marks are the means around their 10% and 90% points. Its count includes its share of the bonds, so a formally empty shell has one too.", "In our tests against measurement (in arXiv:1505.05245 and arXiv:2007.11150), r²SCAN put the d states of Zn and Cd 1.6 to 3.2 eV too high.", "Energies are from the Fermi level, and states are counted down to −12 eV, or −17 for Y 4d and Zn 3d. A shell may have gaps between its marks, so its centre is a mean and needn't be a level. Weight in a distant band can pull a mark far out, and the centre too.", "Densities of states are of both spins, and are converged to about 5%, except beside narrow peaks and in dips. Those at the Fermi level are averaged over about 0.1 eV, so beside a steep edge they take in its tail.", "The rest of the states lies in shells that aren't named, such as most elements' outer s, or in no orbital, as between the atoms. Most metals' empty p shells aren't projected on, so their neighbours' counts and shares take in part of that weight.", "The empty d shell of Ca is projected on for the shares, and not for the counts.", "The d shells of Ca and Y are wide enough to take in part of the neighbours' states, so their weight in the filled states and at the Fermi level can be too high."], "structure": {"cell": {"a": 3.55, "c": 7.143}, "sites": [["Ca", "1a", 0, 0, 0], ["Y", "1a", 0, 0, 0.4853], ["Cu", "1b", 0.5, 0.5, 0.2748], ["Zn", "1b", 0.5, 0.5, 0.7229]], "relaxed_in": "r²SCAN", "starting_structure": "a calculated one from the Alexandria database"}, "values": {"filled_shells": {"Y 4d": {"electrons_per_atom": 2.6, "centre_eV": -1.82, "lower_mark_eV": -4.2, "upper_mark_eV": -0.3}, "Cu 3d": {"electrons_per_atom": 9.8, "centre_eV": -3.0, "lower_mark_eV": -3.3, "upper_mark_eV": -2.7}, "Zn 3d": {"electrons_per_atom": 10.0, "centre_eV": -7.23, "lower_mark_eV": -7.3, "upper_mark_eV": -7.2}}, "states_at_the_fermi_level_per_eV_per_atom": 0.58, "mean_states_per_eV_per_atom_in_ranges_from_the_fermi_level": {"−1.5 to 0 eV": 0.57, "−0.3 to 0 eV": 0.61, "0 to 0.3 eV": 0.59, "0 to 1.5 eV": 0.63}, "shares_at_the_fermi_level_percent": {"Y 4d": 35, "Ca 3d": 25, "Cu 3d": 3, "the rest": 37}, "states_at_the_fermi_level_per_eV_per_atom_of_its_element": {"Ca 3d": 0.58, "Y 4d": 0.81, "Cu 3d": 0.07, "Zn 3d": 0.008}}, "ground_state": {"method": "r²SCAN", "program": "our DFT code", "energy_above_hull_meV_per_atom": 46, "magnetic_order": "none"}, "notes_on_the_results": {"notes": ["Within 1.5 eV of the Fermi level the density of states, per eV and atom and averaged over about 0.1 eV, is highest (1.07) at +1.25 eV. It stays above half of that from +1.02 to +1.43 eV. Within 1.5 eV of the Fermi level it is lowest (0.23) at the upper end of that range."]}, "run_times": {"this_property": ["Our DFT code, r²SCAN single point with density of states, 2 runs (4 atoms, 500 k-points, 3,249-point k-mesh for the density of states): 25 to 31 s each on 4 vCPUs (AMD EPYC).", "Of these, the runs added for the analysis of the shells (methods run: r²SCAN) used 2.1 vCPU-minutes.", "Of these, the runs added for the analysis of the Fermi level (methods run: r²SCAN) used 1.7 vCPU-minutes.", "A calculation may also rest on runs that weren't added for it."]}}